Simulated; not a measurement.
{"formula": "SrAl2S4", "space_group": "Fddd", "property": "Bader charges", "method": {"name": "r²SCAN, with Bader's analysis of the density", "program": "our DFT code", "known_error": "In our tests on over 100 crystals, our DFT code's and VASP's mean charges of an element differed by 0.01 e in the median, and by about 0.3 e at most, in perchlorates, where our DFT code's match a calculation with all the electrons."}, "notes": ["A Bader charge is not an oxidation state: in a salt it's usually smaller, and in an alloy it also counts how the atoms share the space.", "Our own script averages the atoms' charges, and gives any maximum of the density on a bond between two like atoms of a non-metal or metalloid to those atoms.", "The remaining notes are on the crystal's structure and ground state.", "The gap in r²SCAN is typically 20 to 30% too narrow, by our tests."], "structure": {"origin_choice": 2, "cell": {"a": 12.174, "b": 20.55, "c": 21.04}, "sites": [["Sr", "8a", 0.125, 0.125, 0.125], ["Sr", "8b", 0.125, 0.125, 0.625], ["Sr", "16g", 0.125, 0.125, 0.3736], ["Al", "32h", 0.084, 0.303, 0.2499], ["Al", "32h", 0.1219, 0.2627, 0.7504], ["S", "32h", 0.0007, 0, 0.9189], ["S", "32h", 0.0009, 0.2503, 0.6693], ["S", "32h", 0.0097, 0.3459, 0.4992], ["S", "32h", 0.014, 0.0747, 0.7507]], "relaxed_in": "r²SCAN", "starting_structure": "a calculated one from the Materials Project"}, "values": {"mean_charges_e": {"Sr": 1.6, "Al": 2.35, "S": -1.57}, "mean_basin_volumes_Å3": {"Sr": 19.4, "Al": 5.2, "S": 33.3}}, "ground_state": {"method": "r²SCAN", "program": "our DFT code", "energy_above_hull_meV_per_atom": 0, "magnetic_order": "none"}, "run_times": {"this_property": ["Our DFT code, r²SCAN single point with Bader charges (56 atoms, 32 k-points): 28 s on 16 vCPUs (AMD EPYC)."]}}